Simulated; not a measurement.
{"formula": "C18H8N4O2", "space_group": "C2/m", "property": "orbital make-up of the electronic states", "method": {"name": "r²SCAN+rVV10, with Löwdin's projections of the states", "program": "our DFT code", "known_error": "In our tests on 61 crystals, our DFT code and VASP agreed within 0.05 eV on a centre and 1 point on a share nine times in ten, but another choice of orbitals often changes a share by 10 to 60% of itself, and typically moves a centre by 0.1 eV, or by 0.3 for an early metal's d and 0.7 for a metal's p."}, "notes": ["Our DFT code projects the states on free atoms' orbitals, made orthogonal by Löwdin's method, and our own script averages over energy, so counts and shares are approximate.", "A shell's centre is the mean energy of the middle 80% of its filled states, over all its element's atoms, and its marks are the means around their 10% and 90% points. Its count includes its share of the bonds, so a formally empty shell has one too.", "What a shell has below the lowest energy that is counted, as in the 2s bands of N, O and F, is left out, so its count can be short.", "Energies are from the valence-band top, and states are counted down to −12 eV. A shell may have gaps between its marks, so its centre is a mean and needn't be a level. Weight in a distant band can pull a mark far out, and the centre too.", "The shares of the highest filled and the lowest empty state are means over any states that are degenerate with them. Those within 0.3 eV can differ, since a flatter band nearby can outweigh that state.", "The rest of the states lies in shells that aren't named, such as most elements' outer s, or in no orbital, as between the atoms."], "caution": "The crystal's structure or ground state is in some doubt; see the notes after the results.", "values": {"filled_shells": {"C 2p": {"electrons_per_atom": 2.6, "centre_eV": -5.2, "lower_mark_eV": -9.7, "upper_mark_eV": -1.0}, "H 1s": {"electrons_per_atom": 0.7, "centre_eV": -5.88, "lower_mark_eV": -9.8, "upper_mark_eV": -3.1}, "O 2p": {"electrons_per_atom": 4.6, "centre_eV": -3.31, "lower_mark_eV": -6.6, "upper_mark_eV": -0.7}, "N 2p": {"electrons_per_atom": 3.5, "centre_eV": -3.68, "lower_mark_eV": -8.9, "upper_mark_eV": -0.4}}, "shares_within_0.3_eV_of_the_valence_band_top_percent": {"N 2p": 53, "C 2p": 26, "H 1s": 5, "O 2p": 3, "the rest": 14}, "shares_within_0.3_eV_of_the_conduction_band_bottom_percent": {"C 2p": 67, "O 2p": 16, "N 2p": 14, "the rest": 3}, "shares_of_the_highest_filled_state_percent": {"N 2p": 55, "C 2p": 26, "H 1s": 4, "O 2p": 1, "the rest": 15}, "shares_of_the_lowest_empty_state_percent": {"C 2p": 62, "N 2p": 25, "O 2p": 8, "the rest": 5}}, "structure": {"cell": {"a": 10.333, "b": 15.953, "c": 3.683, "beta": 93.72}, "sites": [["C", "4i", 0.1281, 0, 0.2057], ["C", "8j", 0.0611, 0.2306, 0.1012], ["C", "8j", 0.0603, 0.3729, 0.1033], ["C", "8j", 0.0618, 0.0794, 0.0989], ["C", "8j", 0.1213, 0.154, 0.1977], ["H", "8j", 0.1076, 0.4313, 0.186], ["H", "8j", 0.2133, 0.1553, 0.3565], ["O", "4i", 0.2338, 0, 0.3788], ["N", "8j", 0.1205, 0.3036, 0.2046]], "relaxed_in": "r²SCAN+rVV10", "starting_structure": "a measured one from the Crystallography Open Database"}, "ground_state": {"method": "r²SCAN+rVV10", "program": "our DFT code", "energy_above_hull_meV_per_atom": 273, "magnetic_order": "none"}, "notes_on_the_results": {"notes": ["The remaining notes are on the crystal's structure and ground state.", "Its volume ends 6% smaller than in the measured structure from which it began. The calculation leaves out thermal and zero-point expansion.", "In our tests on crystals of molecules, so narrow a gap in r²SCAN+rVV10 was typically 25 to 40% narrower than HSE06's, which may itself be too narrow."]}, "run_times": {"this_property": ["Our DFT code, r²SCAN+rVV10 single point with density of states (32 atoms, 63 k-points, 735-point k-mesh for the density of states): 29 s on 16 vCPUs (AMD EPYC)."]}}